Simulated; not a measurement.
{"formula": "Mg5Pd2AuIn2", "space_group": "P4/mbm", "property": "relaxed structure and formation energy", "method": {"name": "r²SCAN", "program": "dft", "known_error": "On alloys and other crystals with few anions or none in our tests, it missed measured formation enthalpies by 0.05 eV per atom and volumes by 1.5% on average. Its competing phases and elements may have used any of our builds. Put on one zero, their energies agreed within 0.13 meV per atom in nine of ten, but about one magnetic run in fifty ended in another state."}, "notes": ["A learned potential took the relaxation's first steps, and DFT finished it. No distortion of lower symmetry was looked for, except any that an order of spins or orbitals brings, so the crystal may be unstable against one.", "The values with spin–orbit coupling rest on a further run, with no atom moved. All the others leave it out.", "The hull is built from a list of measured and predicted phases of these elements, in the same method. Most of those were relaxed by a learned potential and then loosely by DFT, which in a few left the potential's cell as it was.", "In our tests the cohesive energies of 22 transition metals missed by 0.4 eV per atom on average, and a compound carries its elements' errors in proportion.", "The states at the Fermi level are averaged over about 0.1 eV.", "A label such as Mg1 counts that element's sites, in the structure's order.", "Our list of phases has no other structure of this formula, so none was compared."], "values": {"formation_energy_eV_per_atom": -0.421, "energy_above_hull_meV_per_atom": 81, "cohesive_energy_eV_per_atom": 2.92, "band_gap_eV": 0.0, "states_at_fermi_level_per_eV_per_atom": 0.33, "unenhanced_sommerfeld_coefficient_mJ_per_K2_per_mol_of_atoms": 0.79, "density_g_per_cm3": 6.42, "volume_Å3_per_atom": 19.67, "magnetic_order": "none", "formation_energy_with_spin_orbit_eV_per_atom": -0.424, "band_gap_with_spin_orbit_eV": 0.0, "states_at_fermi_level_with_spin_orbit_per_eV_per_atom": 0.34, "dimensions_of_bonding": 3, "is_polar": false, "nearest_neighbours_Å": {"Mg–Pd": 2.62, "Mg–Au": 2.78, "Pd–In": 2.9}, "neighbours": {"Mg1": "4 Pd at 2.66 Å, 4 In at 3.22 Å and 2 Mg at 3.23 Å", "Mg2": "2 Pd at 2.62 Å, 2 Au at 2.78 Å, 5 Mg (2 at 3.19, 2 at 3.23 and 1 at 3.37 Å) and 4 In (2 at 3.29 and 2 at 3.40 Å)", "Pd": "6 Mg (4 at 2.62 and 2 at 2.66 Å), 3 In (1 at 2.90 and 2 at 3.50 Å) and 2 Pd at 3.23 Å", "Au": "8 Mg at 2.78 Å [cube]", "In": "3 Pd (1 at 2.90 and 2 at 3.50 Å), 10 Mg (2 at 3.22, 4 at 3.29 and 4 at 3.40 Å) and 2 In at 3.23 Å"}, "shortest_distances_of_other_pairs_Å": {"Au–Au": 3.23}, "lowest_mixture_of_other_formulas": [{"formula": "Mg3Au", "space_group": "P6_3cm", "share_of_atoms": 0.4, "formation_energy_eV_per_atom": -0.434, "structure_is_from": "the Materials Project"}, {"formula": "MgPd2In2", "space_group": "P-3m1", "share_of_atoms": 0.333, "formation_energy_eV_per_atom": -0.617, "structure_is_from": "Alexandria"}, {"formula": "Mg2PdIn", "space_group": "P4/mmm", "share_of_atoms": 0.267, "formation_energy_eV_per_atom": -0.461, "structure_is_from": "Alexandria"}], "energy_above_that_mixture_meV_per_atom": 81}, "structure": {"cell": {"a": 11.03, "c": 3.234}, "sites": [["Mg", "2c", 0, 0.5, 0.5], ["Mg", "8j", 0.0503, 0.1983, 0.5], ["Pd", "4g", 0.3648, 0.8648, 0], ["Au", "2a", 0, 0, 0], ["In", "4g", 0.1789, 0.6789, 0]], "relaxed_in": "r²SCAN", "before_relaxation": {"source": "a calculated one from the Alexandria database", "space_group": "P4/mbm", "cell": {"a": 10.621, "c": 3.565}, "sites": [["Mg", "2c", 0, 0.5, 0.5], ["Mg", "8j", 0.0662, 0.1956, 0.5], ["Pd", "4g", 0.3678, 0.8678, 0], ["Au", "2a", 0, 0, 0], ["In", "4g", 0.1707, 0.6707, 0]]}}, "notes_on_the_results": {"notes": ["The formation energy is relative to hcp Mg, fcc Pd (ferromagnetic in r²SCAN, unlike the real metal; the moments lower that metal by about 10 meV per Pd atom), fcc Au and tetragonal In.", "No lower state came from starting with parallel spins."]}, "run_times": {"relaxation_and_ground_state": ["The learned potential PET-MAD, first guess at the structure, which DFT may not use (20 atoms): 17 s on 4 vCPUs (AMD EPYC).", "r²SCAN single point, 4 runs (20 atoms): from 28 s (80 k-points, light settings) to 53 s (80 k-points, spin-polarised, light settings) on 4 vCPUs (Intel Xeon), summing to 2.8 min.", "r²SCAN single point (20 atoms, 256 k-points): 23 s on 16 vCPUs (Intel Xeon).", "r²SCAN relaxation, 2 runs (20 atoms): 39 s (256 k-points, 6 steps) and 52 s (108 k-points, 10 steps) on 16 vCPUs (Intel Xeon).", "r²SCAN single point with band energies (20 atoms, 108 k-points, bands at 90 k-points): 28 s on 16 vCPUs (Intel Xeon).", "r²SCAN single point with density of states (20 atoms, 81 k-points, 648-point k-mesh for the density of states): 23 s on 16 vCPUs (Intel Xeon).", "r²SCAN+SOC single point with density of states (20 atoms, 81 k-points, 648-point k-mesh for the density of states): 73 s on 16 vCPUs (Intel Xeon).", "Together these used 76 vCPU-minutes."]}}